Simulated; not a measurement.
{"film": "Mo", "face": "Mo(110)", "precursor": "Mo(acac)3", "co_reactants": ["O3"], "abbreviations": {"Hacac": "acetylacetone (enol), C5H8O2", "acac": "acetylacetonate, C5H7O2"}, "about": "A calculated cycle of thermal atomic layer deposition (ALD), in growth on one face of the film itself, so it says nothing of nucleation on another material. Its values are calculated, and use a measurement only where they say so. The precursor and the process may never have been tried, and volatility wasn't calculated. * marks an adsorbed species, (g) a gas and (s) a solid. Formulas show which atoms are joined, and no multiple bonds.", "caveat": "In rev-vdW-DF2's tests of this slab with Cl, CO and an adatom, a finer k-mesh than the energies' moved an energy of adsorption by up to 0.03 eV (1.5%), a wider cell (where the site was the same) by 0.02 eV (0.8%), and more held layers by 0.02 eV (0.9%), where the percentages are of those energies' mean size.", "series": ["Thermal ALD on Mo(110) with O3, in which the metal's precursor changes", "Thermal ALD on Mo(110) from Mo(acac)3, in which the co-reactant changes", "Thermal ALD from Mo(acac)3 and O3, in which the film or its face changes"], "conditions": "Mo(acac)3 at 10 Pa for 2 s, then O3 at 100 Pa for 10 s, each followed by 5 s in vacuum.", "method": {"slab": "The slab was cut from the crystal at rev-vdW-DF2's lattice (a = 3.149 Å), and is 6.7 Å thick, with its lowest 50% of atoms held.", "dft": "Plane-wave PAW DFT in our DFT code. Each adsorbed fragment and each step was calculated alone on a slab about 11 to 14 Å wide. Learned potentials proposed poses and paths, and rev-vdW-DF2 gave the structures and the adsorbates' harmonic vibrations. r²SCAN+rVV10, optB88-vdW and RPBE are single points on those. optB88-vdW is close kin to rev-vdW-DF2, so their agreement shows little. RPBE has no dispersion, and can leave a molecule unbound on those structures, which acts as a false barrier to its landing, so its kinetics means little for bulky precursors.", "network": "The steps were listed by rule: the loss of each ligand, the scissions of small fragments, chosen transfers of H and of ligands, and the ways to volatile products. A step outside that list may be faster. A metal complex or silane that any of our cycles doses is taken only in the pose in which it lands, even where a step makes it on the face. Some have a form that is lower by 0.2 to about 2 eV, so such a step can be far too slow. A larger ligand breaks down only by the one or two routes that a rough search with the learned potential PET-MAD found easiest, and takes H in one order. That choice matters: for one Ru precursor, adding other cycles' carbon fragments cut the growth 7 to 600 times, and the precursor's own deposition thousands of times.", "rates": "Harmonic transition-state theory, on the adsorbates' own modes less a saddle's lowest, with those under 50 cm⁻¹ raised to that, and ideal gases with their full entropy. There's no tunnelling, and equivalent paths count once. Diffusion and a molecule's landing in its adsorbed state are assumed to have no barrier. An atom joins or leaves a solid, with no barrier, as a bare adatom. On a flat face a lone one usually lies well above the solid, so the last ligand may leave more easily at a real step or island. A metal atom can also do so with one of the face's O, as at a kink, and in a further run with one halogen. Either can give etching, which may or may not be real. Where DFT's layers of a compound film's own elements, or of Al or Zn, gather into islands, atoms also pass straight between those and the solids, which can speed etching as well as growth, though a step's values are a lone adatom's. Other atoms first have to leave theirs.", "simulation": "Our own mean-field rate equations, with 15 sites a nm² and nothing fitted to measurements, ran from the clean face for up to 100 cycles. Residues can go on building up for thousands, so even a growth that isn't marked as still changing may later fall, or stop. By-products never return, one with a metal, Si or B but no C or H leaves no faster than its vapour pressure in that functional allows (where it isn't also a reactant, and the calculated solids and 100 Pa of O2 can make it up; RPBE's is often many powers of ten above the others', and can give false etching), and the face keeps its structure. In a cycle, residues stay on top and block the face, and a solid that their chemical potentials favour is only noted. The precursor was also run by itself, on the steps that all its cycles on this face share, and once more with its metal's carbides, nitrides, oxides and phosphides free to grow and one atomic layer of the film within reach. Any carbon of its own can also become graphite, with no barrier, in a third such run, and in no other. In those three its own O, and its N except on a nitride, are crowded as its other fragments are. No other solid has a surface of its own, so the model can miss the growth of an oxide that ends a real window. The cycles ended sooner only where they repeated exactly, or were very slow to integrate. Any others are marked as still changing if their deposit varied by over 5% plus 0.005 atoms a nm² in the last 30, unless they swing. A swing's mean can depend on the time steps. Bare foreign adatoms that are under 1e-20 a site name no solid, unless the face also holds islands of them, or bare carbon chains.", "crowding": "A fragment's binding weakens as in DFT's layers of it, or of one with the same two or more atoms other than H, and steeply beyond the densest, which a small cell can make too sharp for a large ligand. Any other, and NH3, is raised by the layer's spreading pressure times its van der Waals footprint, and if it's volatile by at most its binding. Any attraction in DFT's layers is left out, unless single atoms gather into islands. A gas with a calculated vapour pressure counts as volatile above 1e-4 Pa, a sharp switch that can itself start or stop the growth. Only this cycle's own layers lend their curves, so another cycle on this face may crowd the same fragment differently. A molecule that may lie on top of the layer takes almost no room, so one that evaporates slowly can pile up past a layer. A metal complex's saddle is raised as its reactants are, and any other by the mean of its two sides. There are no hydrogen bonds between unlike species, so NH3 and H2O are hindered too much. In 5678 of our rev-vdW-DF2 calculations of a fragment or a saddle in a layer of another, made after this rule was chosen, the mean rise was 0.52 eV, and 0.80 eV by this rule, whose mean error was 0.50 eV (77% of the rises' mean size). 40% of those layers were of O, CO, Cl or F, and 75% on pure metals. A full layer can jam, since a step's products need their whole size in it, which can give a false lack of growth. Growth can be very sensitive to those sizes: making one residue 7% smaller cut one cycle's a hundredfold, and giving fragments that differ only in H their own sizes, in place of one, moved some onsets by over 200 K, in several functionals alike. The model also assumes that H crowds only H, that bare metal atoms crowd only each other, that a co-reactant's own O, N, halogen, Si, B, Al or Zn species crowd only each other (but for O beside a halide or oxide precursor), and that all the rest crowd each other. In DFT's layers those groups do crowd each other. The assumption stands in for a real layer's defects and for reactions on top of it, so the groups' amounts can add up to more than a real face holds. One further run has a single group. Where a layer was calculated in two cells, and its lone fragment binds more strongly in the wider one than in the narrower, that gain is left out, as is any smaller repulsion."}, "checks_against_measurements": ["This model missed our pass mark against published processes (70% of each outcome right, and temperatures within 50 K, better than guessing their median and 75% in order). So did an earlier version, whose cases guided its changes. It ran at its own doses, on flat faces, and is fitted to no case, but wasn't built blind to any. Growth counted, self-limited or not, at any temperature that the paper tried, unless one foreign solid stayed favoured. The figures are rev-vdW-DF2's. Its new cases are too few for a pass. Of 6 processes that grew the metal, it grew it in 3, but all of those are just old cases with one more dose. In 6 that grew an oxide or a nitride, it grew no metal, but nothing else either. For 7 precursors, its temperatures of decomposition were a mean 219 K from the published ones (42% of the absolute temperature; +162 K with its sign), or 120 K (23%; +40 K) if their carbon can become graphite, against 85 K for guessing their median. Many of the published ones are only upper bounds, and one is disputed. On the old cases, which are no test of the changes, it grew the metal in 19 of the 24 that did (RPBE in 4, and rev-vdW-DF2 in 2 if every adsorbate crowds every other), and wrongly in 3 of the 11 that didn't. It was off by 78 K (16%; +58 K) in 18 lowest reported temperatures of growth, against 47 K for guessing, and by 267 K (50%; +255 K) in 8 of decomposition, or 126 K (24%; +37 K) with graphite, against 86 K. Temperatures outside 50 to 650 °C count as those ends, and without graphite 9 of the 15 precursors didn't decompose below 650 °C. Most of the processes that grew the metal burn the ligands of Ru, Rh or Ir, and none confirms the model's growth from a chloride, or of a silicide or an aluminide.", "The model also missed our pass mark on published processes for Co, Cu, Ni, Pt, W and four nitrides, with no silicide or aluminide among them. They were listed beforehand, but the model was then changed after runs on closely related cycles, and a few weren't calculated. In rev-vdW-DF2 it grew the metal in 13 of 15 that did (7 if every adsorbate crowds every other, and 4 in RPBE), though two of those were only a Cu precursor's own decomposition. The count stayed at 13 until more of nitrogen's steps were added, which made it 14, but that came after these results had been seen, so the gain is no test. It grew the metal in just 2 of 12 more that had been set aside as poorer tests. It grew a conducting nitride in 2 of 10 that did, and only from 450 °C. Of 28 that gave an oxide, another nitride or nothing, it wrongly grew the conductor in 11 (4 with that crowding), and nothing in 14. With O₂ or O₃ as the only co-reactant, all 12 processes of Co, Cu, Ni and W really gave oxides, but it gave the metal in 7. It was off by a mean 122 K (23% of the absolute temperature; +89 K with its sign) in 11 lowest reported temperatures of growth, most of all on the nitrides, against 79 K for guessing their median. In 11 temperatures of decomposition, many only bounds and none on Cu or Ni, it was off by 264 K (51%; +264 K), or 135 K (26%; +84 K) with graphite, against 66 K. Those figures count as 650 °C the 2 that didn't grow below that, and the 7 that didn't decompose (1 with graphite).", "Against the tabulated enthalpies of 26 whole reactions of 12 precursors (halides, carbonyls and RuO₄), for each molecule of precursor, the mean absolute error was 1.57 eV (47% of the mean size) in rev-vdW-DF2, 1.59 (47%) in r²SCAN+rVV10, 1.94 (57%) in optB88-vdW and 1.76 (52%) in RPBE. Every one was too far uphill in every method, so the methods' spread doesn't show this error. VASP repeated three of them in all but RPBE, and was a further 0.05 to 0.36 eV uphill (2% to 13% of the error). In rev-vdW-DF2, 93 differences between them of over 0.3 eV (5.1 on average) were 15% off, and 95% had the right sign. So rev-vdW-DF2 missed our pass mark (0.5 eV and 15%). For 3 that burn two precursors' ligands, the mean absolute error was 5.53 eV (8.9% of the mean size) in rev-vdW-DF2, 4.46 (7.1%) in r²SCAN+rVV10, 5.67 (9.1%) in optB88-vdW and 4.88 (7.8%) in RPBE. So rev-vdW-DF2 missed our pass mark (the same).", "Against 15 barriers of small molecules on Ru, Rh, Ir and NiAl, derived from measurements (three are those of functionals that match molecular beams, one of them RPBE), the mean absolute error was 0.41 eV (46% of the mean size) in rev-vdW-DF2, 0.50 (55%) in r²SCAN+rVV10, 0.35 (39%) in optB88-vdW and 0.16 (18%) in RPBE. On average rev-vdW-DF2 put the 7 from the gas 0.56 eV (77%) too low, the 5 splittings on the surface 0.29 eV (31%) too low and the 3 recombinations 0.28 eV (22%) too high. In rev-vdW-DF2, 29 differences between them of over 0.2 eV (0.87 on average) were 58% off, and 86% had the right sign. So rev-vdW-DF2 missed our pass mark (0.2 eV and 25%, with differences under 50% off and 85% right in sign). RPBE met it. Trends between faces are barely tested. No measured case had a halogen, a precursor or a large ligand, or was on Mo or a silicide.", "Against 9 binding energies of H, O and small molecules on Ru, Rh and Ir, derived from measurements, the mean absolute error was 0.33 eV (29% of the mean size) in rev-vdW-DF2, 0.49 (43%) in r²SCAN+rVV10, 0.33 (29%) in optB88-vdW and 0.29 (25%) in RPBE. In rev-vdW-DF2, all of them were too strong. RPBE's error is mostly that of NH₃ and two alkanes, which it binds too weakly or not at all. In rev-vdW-DF2, 7 differences between them of over 0.2 eV (0.61 on average) were 25% off, and 100% had the right sign. So rev-vdW-DF2 missed our pass mark (0.2 eV and 25%, with differences under 50% off and 85% right in sign). Trends between faces are barely tested. No measured case had a halogen, a precursor or a large ligand, or was on Mo or a compound."], "this_network": {"fragments": 93, "steps": {"with a saddle": 162, "with no saddle on their lowest proposed path": 1, "with an estimated top": 8, "dropped, since a fragment of theirs falls apart by itself": 1}, "layers": 11}, "how_steps_are_given": "All are for the bare face, and count from reactants that lie apart, so crowding changes them. A rate is the constant times each reactant's coverage, and a landing's is for one site at its dose's pressure. The bonds and the prefactor are rev-vdW-DF2's, and the prefactor goes with the electronic barrier at 300 °C. The lists of fastest steps rank only scissions, chosen transfers and desorption, and not additions or most other reverse steps, which may be faster.", "cycle": {"simulation": "rev-vdW-DF2's at 400 °C", "outcome": "self-limited growth, with solid MoO2 favoured", "its last cycle's balance for each Mo atom, to two figures, without traces but with side reactions, which an endless supply of gas can make huge": "Mo(acac)3(g) + 1.1e+07 O3(g) → Mo(s) + 9.4 CO2(g) + 5.6 CO(g) + 10 H2(g) + 1.6e+07 O2(g)", "route": "One closed route along that cycle's net flows, for one unit of Mo. Others run beside it, so its net reaction needn't be the balance.", "net": {"reaction": "Mo(acac)3(g) + 6 O3(g) → Mo(s) + 9 CO2(g) + 6 CO(g) + 21/2 H2(g)", "electronic energy, and free energy at 200, 300 and 400 °C with each gas at 1 bar, in eV": {"rev-vdW-DF2": [-32.72, -46.8, -49.28, -51.77], "r²SCAN+rVV10": [-33.34, -47.42, -49.9, -52.39], "optB88-vdW": [-33.32, -47.4, -49.88, -52.37], "RPBE": [-35.21, -49.29, -51.77, -54.26]}, "agreement": "The functionals agree on the sign at 300 °C, where they differ by up to 2.49 eV, or 5% of its mean size.", "by_other_methods": {"about": "Enthalpy at 298 K, partly from measurement. The gases and the solid's free atoms are in each method, in Gaussians, with rev-vdW-DF2's vibrations. The atoms condense by their elements' measured enthalpies of sublimation (CRC Handbook, 2000), and a compound forms from its elements in rev-vdW-DF2. It has no spin–orbit coupling, whose lowering of a heavy atom would put deposition further downhill. No rate or simulation uses it. Against the tabulated enthalpies of 12 reductions of gaseous halides and oxides by H₂, the mean absolute error was 0.46 eV (20% of the mean size) in ωB97M-V, 0.55 (23%) in ωB97M(2) and 0.35 (15%) in CCSD(T). So ωB97M-V missed our pass mark (0.5 eV and 15%). On the 26 reactions by which the slabs' methods were checked, the mean absolute error was 0.72 eV (21% of the mean size) in ωB97M-V, 0.85 (25%) in ωB97M(2) and 0.32 (9.4%) in CCSD(T). On the 3 that burn ligands, the mean absolute error was 1.68 eV (2.7% of the mean size) in ωB97M-V, 1.68 (2.7%) in ωB97M(2) and 0.32 (2.1%) in CCSD(T) (on the 1 that gave a value). No scored case had Rh or Ir.", "enthalpy_at_25_°C_eV": {"ωB97M-V": -41.22, "ωB97M(2)": -41.45}}}, "doses": [{"dose": "Mo(acac)3", "sum": "Mo(acac)3(g) → Mo(s) + 6 CO(g) + 21/2 H2(g) + 9/2 C2*", "steps": [{"step": "Mo(acac)3(g) → Mo(acac)3*", "rev-vdW-DF2": [-6.83, 0.0, 3.6, 3.6, 3.5], "r²SCAN+rVV10": [-7.29, 0.0, 3.6, 3.6, 3.5], "optB88-vdW": [-6.5, 0.0, 3.6, 3.6, 3.5], "RPBE": [-1.99, 0.0, 3.6, 3.6, 3.5]}, {"step": "Mo(acac)3* → Mo(CH3C(O)CC(CH3)O)(acac)2* + H*", "rev-vdW-DF2": [-0.32, 0.64, 7.8, 8.9, 9.7], "r²SCAN+rVV10": [-0.18, 0.88, 5.3, 6.8, 7.9], "optB88-vdW": [-0.25, 0.65, 7.8, 8.9, 9.6], "RPBE": [0.04, 0.63, 8.0, 9.0, 9.7], "bonds_at_the_saddle": "C–H 1.50 Å", "log10_prefactor": 14.5}, {"step": "Mo(CH3C(O)CC(CH3)O)(acac)2* → Mo(acac)2* + CH3C(O)CC(CH3)O*", "rev-vdW-DF2": [-1.32, 6.5, 7.7, 8.6], "r²SCAN+rVV10": [-1.39, 0.68, 6.3, 7.6, 8.4], "optB88-vdW": [-1.18, 6.6, 7.8, 8.6], "RPBE": [-1.12, 0.83, 4.7, 6.2, 7.3], "bonds_at_the_saddle": "Mo–O 2.87 Å", "log10_prefactor": 13.5}, {"step": "Mo(acac)2* → Mo(CH3C(O)CC(CH3)O)(acac)* + H*", "rev-vdW-DF2": [-0.6, 1.2, 1.7, 3.7, 5.2], "r²SCAN+rVV10": [-0.6, 1.31, 0.5, 2.8, 4.4], "optB88-vdW": [-0.62, 1.22, 1.4, 3.5, 5.0], "RPBE": [-0.77, 1.02, 3.5, 5.3, 6.5], "bonds_at_the_saddle": "C–H 1.55 Å", "log10_prefactor": 14.3}, {"step": "Mo(CH3C(O)CC(CH3)O)(acac)* → Mo(acac)* + CH3C(O)CC(CH3)O*", "note": "Its top is the highest of several saddles.", "rev-vdW-DF2": [0.39, 1.7, -4.2, -1.1, 1.1], "r²SCAN+rVV10": [0.46, 1.79, -5.2, -1.9, 0.4], "optB88-vdW": [0.27, 1.67, -3.9, -0.9, 1.3], "RPBE": [-0.14, 1.63, -3.4, -0.5, 1.6], "bonds_at_the_saddle": "Mo–O 2.73 Å", "log10_prefactor": 13.8}, {"step": "Mo(acac)* → Mo(CH3C(O)CC(CH3)O)* + H*", "rev-vdW-DF2": [-0.36, 0.57, 8.2, 9.1, 9.8], "r²SCAN+rVV10": [-0.4, 0.6, 8.0, 8.9, 9.6], "optB88-vdW": [-0.37, 0.59, 8.0, 8.9, 9.6], "RPBE": [-0.41, 0.54, 8.5, 9.4, 10.0], "bonds_at_the_saddle": "C–H 1.59 Å", "log10_prefactor": 14.2}, {"step": "Mo(CH3C(O)CC(CH3)O)* → Mo* + CH3C(O)CC(CH3)O*", "rev-vdW-DF2": [-0.32, 0.53, 7.0, 8.0, 8.6], "r²SCAN+rVV10": [-0.32, 0.54, 6.9, 7.9, 8.6], "optB88-vdW": [-0.3, 0.52, 7.1, 8.1, 8.7], "RPBE": [-0.23, 0.62, 6.1, 7.2, 8.0], "bonds_at_the_saddle": "Mo–O 2.61 Å", "log10_prefactor": 12.6}, {"step": "CH3C(O)CC(CH3)O* → CH3C(O)CC(CH2)O* + H*", "times": "3", "rev-vdW-DF2": [-0.19, 0.65, 6.6, 7.6, 8.3], "r²SCAN+rVV10": [-0.31, 0.61, 7.1, 8.0, 8.6], "optB88-vdW": [-0.15, 0.73, 5.9, 7.0, 7.8], "RPBE": [0.01, 0.84, 4.6, 6.0, 6.9], "bonds_at_the_saddle": "C–H 1.45 Å", "log10_prefactor": 13.4}, {"step": "CH3C(O)CC(CH2)O* → CH3C(O)CC(CH)O* + H*", "times": "3", "rev-vdW-DF2": [-0.21, 0.84, 5.2, 6.5, 7.4], "r²SCAN+rVV10": [-0.36, 0.84, 5.3, 6.5, 7.4], "optB88-vdW": [-0.07, 0.99, 3.6, 5.2, 6.3], "RPBE": [0.0, 0.99, 3.6, 5.2, 6.3], "bonds_at_the_saddle": "C–H 1.62 Å", "log10_prefactor": 13.9}, {"step": "CH3C(O)CC(CH)O* → CH2C(O)CC(CH)O* + H*", "times": "3", "rev-vdW-DF2": [0.01, 0.87, 5.1, 6.4, 7.4], "r²SCAN+rVV10": [-0.07, 0.91, 4.7, 6.1, 7.1], "optB88-vdW": [0.07, 0.96, 4.2, 5.7, 6.7], "RPBE": [0.18, 1.0, 3.7, 5.3, 6.4], "bonds_at_the_saddle": "C–H 1.51 Å", "log10_prefactor": 14.1}, {"step": "CH2C(O)CC(CH)O* → CH2C(O)CC(C)O* + H*", "times": "3", "rev-vdW-DF2": [-0.36, 5.1, 6.4, 7.3], "r²SCAN+rVV10": [-0.43, 0.86, 4.4, 5.8, 6.9], "optB88-vdW": [-0.36, 0.82, 4.8, 6.2, 7.1], "RPBE": [-0.34, 0.81, 4.9, 6.3, 7.2], "bonds_at_the_saddle": "C–H 1.52 Å", "log10_prefactor": 13.4}, {"step": "CH2C(O)CC(C)O* → CH2C(C)O* + CCO*", "times": "3", "rev-vdW-DF2": [-0.4, 0.64, 7.0, 8.2, 9.1], "r²SCAN+rVV10": [-0.35, 0.83, 5.0, 6.5, 7.6], "optB88-vdW": [-0.44, 0.59, 7.6, 8.7, 9.5], "RPBE": [-0.71, 0.3, 10.7, 11.2, 11.7], "bonds_at_the_saddle": "C–C 1.93 Å", "log10_prefactor": 13.8}, {"step": "CH2C(C)O* → CHC(C)O* + H*", "times": "3", "rev-vdW-DF2": [0.09, 1.0, 4.0, 5.5, 6.7], "r²SCAN+rVV10": [0.02, 1.05, 3.5, 5.2, 6.3], "optB88-vdW": [0.2, 1.1, 2.9, 4.6, 5.9], "RPBE": [0.22, 1.14, 2.5, 4.4, 5.6], "bonds_at_the_saddle": "C–H 1.67 Å", "log10_prefactor": 14.4}, {"step": "CHC(C)O* → CCO* + CH*", "times": "3", "rev-vdW-DF2": [-0.78, 0.52, 7.9, 8.9, 9.5], "r²SCAN+rVV10": [-0.86, 0.51, 8.0, 8.9, 9.6], "optB88-vdW": [-0.8, 0.52, 7.9, 8.8, 9.5], "RPBE": [-0.98, 0.49, 8.2, 9.1, 9.7], "bonds_at_the_saddle": "C–C 1.98 Å", "log10_prefactor": 13.4}, {"step": "CCO* → CO* + C*", "times": "6", "rev-vdW-DF2": [-0.3, 0.84, 4.9, 6.4, 7.5], "r²SCAN+rVV10": [-0.37, 0.89, 4.4, 6.1, 7.2], "optB88-vdW": [-0.3, 5.4, 6.9, 7.9], "RPBE": [-0.23, 0.64, 7.0, 8.2, 9.1], "bonds_at_the_saddle": "C–C 1.78 Å", "log10_prefactor": 13.9}, {"step": "CO* → CO(g)", "times": "6", "rev-vdW-DF2": [1.97, 1.97, -4.7, -1.1, 1.4], "r²SCAN+rVV10": [2.17, 2.17, -6.7, -2.8, -0.1], "optB88-vdW": [1.91, 1.91, -4.0, -0.5, 1.8], "RPBE": [1.45, 1.45, 0.9, 3.5, 5.3], "log10_prefactor": 16.2}, {"step": "CH* → C* + H*", "times": "3", "rev-vdW-DF2": [-0.01, 1.11, 2.3, 4.2, 5.5], "r²SCAN+rVV10": [-0.03, 1.18, 1.5, 3.5, 4.9], "optB88-vdW": [0.04, 1.17, 1.6, 3.6, 5.0], "RPBE": [0.16, 1.24, 0.9, 3.0, 4.5], "bonds_at_the_saddle": "C–H 1.53 Å", "log10_prefactor": 13.9}, {"step": "2 C* → C2*", "times": "9/2", "rev-vdW-DF2": [-0.13, 1.65, -4.3, -1.3, 0.9], "r²SCAN+rVV10": [-0.1, 1.72, -5.0, -1.9, 0.4], "optB88-vdW": [-0.21, 1.57, -3.5, -0.6, 1.4], "RPBE": [-0.35, 1.39, -1.5, 1.1, 2.8], "bonds_at_the_saddle": "C–C 2.06 Å", "log10_prefactor": 13.2}, {"step": "2 H* → H2*, with no saddle by assumption", "times": "21/2", "note": "Many starts of H2* fell apart as they relaxed on the learned potential PET-MAD, so the simulation lets it split and rejoin with no saddle, beside any path that has one. DFT didn't test that.", "reaction_energy_eV": {"rev-vdW-DF2": 1.01, "r²SCAN+rVV10": 1.13, "optB88-vdW": 0.99, "RPBE": 0.95}}, {"step": "H2* → H2(g)", "times": "21/2", "rev-vdW-DF2": [0.4, 0.4, 10.5, 11.1, 11.6], "r²SCAN+rVV10": [0.49, 0.49, 9.5, 10.3, 10.9], "optB88-vdW": [0.35, 0.35, 11.0, 11.6, 11.9], "RPBE": [0.21, 0.21, 12.6, 12.8, 13.0], "log10_prefactor": 14.7}, {"step": "Mo* → Mo(s)", "reaction_energy_eV": {"rev-vdW-DF2": -1.12, "r²SCAN+rVV10": -1.18, "optB88-vdW": -1.03, "RPBE": -0.99}}]}, {"dose": "O3", "sum": "6 O3(g) + 9/2 C2* → 9 CO2(g)", "steps": [{"step": "O3(g) → 3 O*", "times": "6", "note": "No minimum was found for O3*, whose pieces stand for it.", "rev-vdW-DF2": [-14.06, 0.0, 5.1, 5.0, 5.0], "r²SCAN+rVV10": [-15.0, 0.0, 5.1, 5.0, 5.0], "optB88-vdW": [-14.25, 0.0, 5.1, 5.0, 5.0], "RPBE": [-12.78, 0.0, 5.1, 5.0, 5.0]}, {"step": "C2* + O* → CCO*", "times": "9/2", "rev-vdW-DF2": [2.17, 2.7, -15.2, -10.2, -6.7], "r²SCAN+rVV10": [2.36, 2.87, -17.0, -11.7, -8.0], "optB88-vdW": [2.22, 2.74, -15.7, -10.6, -7.0], "RPBE": [1.98, 2.7, -15.2, -10.2, -6.7], "bonds_at_the_saddle": "C–O 1.58 Å", "log10_prefactor": 13.5}, {"step": "CCO* → CO* + C*", "times": "9/2", "values": "as above"}, {"step": "C* + O* → CO*", "times": "9/2", "rev-vdW-DF2": [1.73, 2.56, -13.8, -9.0, -5.7], "r²SCAN+rVV10": [1.88, 2.79, -16.1, -11.0, -7.4], "optB88-vdW": [1.71, 2.54, -13.5, -8.8, -5.5], "RPBE": [1.4, 2.42, -12.3, -7.8, -4.7], "bonds_at_the_saddle": "C–O 1.88 Å", "log10_prefactor": 13.5}, {"step": "CO* + O* → CO2*", "times": "9", "rev-vdW-DF2": [1.47, 1.74, -5.9, -2.7, -0.4], "r²SCAN+rVV10": [1.56, 1.86, -7.2, -3.8, -1.3], "optB88-vdW": [1.51, 1.76, -6.1, -2.8, -0.5], "RPBE": [1.58, 1.77, -6.2, -2.9, -0.6], "bonds_at_the_saddle": "C–O 1.66 Å", "log10_prefactor": 12.6}, {"step": "CO2* → CO2(g)", "times": "9", "rev-vdW-DF2": [1.55, 1.55, 0.1, 3.0, 5.0], "r²SCAN+rVV10": [1.77, 1.77, -2.2, 1.0, 3.3], "optB88-vdW": [1.54, 1.54, 0.2, 3.1, 5.1], "RPBE": [0.58, 0.58, 10.5, 11.6, 12.3], "log10_prefactor": 16.7}]}]}, "competing_reactions": {"fastest_steps_of_each_reactant_and_ligand": {"Mo(acac)3*": [{"step": "Mo(acac)3* → Mo(CH3C(O)CC(CH3)O)(acac)2* + H*", "values": "as above"}, {"step": "Mo(acac)3* → Mo(acac)2* + acac*", "rev-vdW-DF2": [-1.11, 1.02, 2.2, 4.1, 5.5], "r²SCAN+rVV10": [-1.04, 1.27, -0.5, 1.9, 3.6], "optB88-vdW": [-0.97, 0.94, 3.1, 4.8, 6.1], "RPBE": [-0.5, 1.58, -3.8, -0.8, 1.3], "bonds_at_the_saddle": "Mo–C 3.53 Å", "log10_prefactor": 13.1}, {"step": "Mo(acac)3* + O* → Mo(CH3C(O)CC(CH3)O)(acac)2* + OH*", "rev-vdW-DF2": [0.8, 1.73, -4.7, -1.7, 0.4], "r²SCAN+rVV10": [0.98, 1.79, -5.5, -2.3, -0.1], "optB88-vdW": [0.86, 1.77, -5.2, -2.1, 0.1], "RPBE": [1.15, 1.8, -5.5, -2.4, -0.1], "bonds_at_the_saddle": "C–H 1.63 Å, H–O 1.10 Å", "log10_prefactor": 13.5}, {"step": "Mo(acac)3* → Mo(acac)3(g)", "rev-vdW-DF2": [6.83, 6.83, -50.3, -37.2, -28.1], "r²SCAN+rVV10": [7.29, 7.29, -55.1, -41.2, -31.5], "optB88-vdW": [6.5, 6.5, -46.8, -34.3, -25.7], "RPBE": [1.99, 1.99, 1.3, 5.4, 8.1], "log10_prefactor": 22.8}], "acac*": [{"step": "acac* → CH3CCHC(CH3)O* + O*", "rev-vdW-DF2": [-1.75, 0.35, 10.2, 10.7, 11.1], "r²SCAN+rVV10": [-1.87, 0.32, 10.5, 11.0, 11.3], "optB88-vdW": [-1.69, 0.42, 9.4, 10.1, 10.6], "RPBE": [-1.67, 0.46, 9.0, 9.7, 10.2], "bonds_at_the_saddle": "C–O 1.85 Å", "log10_prefactor": 13.8}, {"step": "acac* → CH3C(O)CC(CH3)O* + H*", "rev-vdW-DF2": [-0.52, 0.48, 9.3, 10.0, 10.5], "r²SCAN+rVV10": [-0.54, 0.42, 10.0, 10.6, 11.0], "optB88-vdW": [-0.47, 0.6, 8.1, 9.0, 9.6], "RPBE": [-0.58, 0.58, 8.3, 9.2, 9.8], "bonds_at_the_saddle": "C–H 1.56 Å", "log10_prefactor": 14.3}, {"step": "acac* → CH3C(CH)O* + CH3CO*", "rev-vdW-DF2": [-0.4, 0.47, 8.3, 9.2, 9.8], "r²SCAN+rVV10": [-0.48, 0.45, 8.5, 9.3, 9.8], "optB88-vdW": [-0.31, 0.49, 8.1, 9.0, 9.6], "RPBE": [-0.47, 0.41, 8.9, 9.7, 10.2], "bonds_at_the_saddle": "C–C 1.96 Å", "log10_prefactor": 13.3}]}, "the_precursor_alone": {"gases_given_off_less_taken_up_per_nm2": {"H2(g)": 7.1, "Mo(acac)3(g)": -0.76, "CH3CCC(CH3)O(g)": 0.29, "CO(g)": 0.007}, "left_on_each_nm2": {"C2*": 4.6, "O*": 4.3, "C*": 0.71}, "doubt": "On a real face they may stay, or react in another way.", "one_of_its_routes": "Mo(acac)3(g) → Mo(s) + 21/2 H2(g) + 15/2 C2* + 6 O*", "steps": [{"step": "Mo(acac)3(g) → Mo(acac)3*", "values": "as above"}, {"step": "Mo(acac)3* → Mo(CH3C(O)CC(CH3)O)(acac)2* + H*", "values": "as above"}, {"step": "Mo(CH3C(O)CC(CH3)O)(acac)2* → Mo(acac)2* + CH3C(O)CC(CH3)O*", "values": "as above"}, {"step": "Mo(acac)2* → Mo(CH3C(O)CC(CH3)O)(acac)* + H*", "values": "as above"}, {"step": "Mo(CH3C(O)CC(CH3)O)(acac)* → Mo(acac)* + CH3C(O)CC(CH3)O*", "values": "as above"}, {"step": "Mo(acac)* → Mo(CH3C(O)CC(CH3)O)* + H*", "values": "as above"}, {"step": "Mo(CH3C(O)CC(CH3)O)* → Mo* + CH3C(O)CC(CH3)O*", "values": "as above"}, {"step": "CH3C(O)CC(CH3)O* → CH3CCC(CH3)O* + O*", "times": "3", "rev-vdW-DF2": [-1.7, 0.3, 9.8, 10.3, 10.7], "r²SCAN+rVV10": [-1.89, 0.22, 10.7, 11.1, 11.3], "optB88-vdW": [-1.67, 0.32, 9.7, 10.2, 10.6], "RPBE": [-1.64, 0.47, 8.0, 8.9, 9.4], "bonds_at_the_saddle": "C–O 1.88 Å", "log10_prefactor": 13.0}, {"step": "CH3CCC(CH3)O* → CH3CCCCH3* + O*", "times": "3", "rev-vdW-DF2": [-1.42, 0.23, 10.9, 11.2, 11.5], "r²SCAN+rVV10": [-1.5, 0.27, 10.5, 11.0, 11.3], "optB88-vdW": [-1.4, 0.22, 11.0, 11.3, 11.6], "RPBE": [-1.36, 0.24, 10.8, 11.2, 11.5], "bonds_at_the_saddle": "C–O 1.80 Å", "log10_prefactor": 13.3}, {"step": "CH3CCCCH3* → CH3CCCCH2* + H*", "times": "3", "rev-vdW-DF2": [-0.1, 0.6, 7.8, 8.7, 9.3], "r²SCAN+rVV10": [-0.15, 0.62, 7.5, 8.5, 9.1], "optB88-vdW": [-0.08, 0.67, 7.0, 8.0, 8.8], "RPBE": [-0.01, 0.68, 6.9, 8.0, 8.7], "bonds_at_the_saddle": "C–H 1.60 Å", "log10_prefactor": 13.9}, {"step": "CH3CCCCH2* → CH3CCCCH* + H*", "times": "3", "rev-vdW-DF2": [-0.72, 0.41, 9.8, 10.4, 10.7], "r²SCAN+rVV10": [-0.86, 0.34, 10.6, 11.0, 11.2], "optB88-vdW": [-0.63, 0.53, 8.5, 9.3, 9.8], "RPBE": [-0.56, 0.56, 8.2, 9.0, 9.6], "bonds_at_the_saddle": "C–H 1.46 Å", "log10_prefactor": 13.9}, {"step": "CH3CCCCH* → CH2CCCCH* + H*", "times": "3", "rev-vdW-DF2": [0.05, 0.62, 7.6, 8.5, 9.2], "r²SCAN+rVV10": [0.02, 0.64, 7.3, 8.3, 9.0], "optB88-vdW": [0.07, 0.69, 6.9, 7.9, 8.7], "RPBE": [0.15, 0.73, 6.5, 7.6, 8.4], "bonds_at_the_saddle": "C–H 1.58 Å", "log10_prefactor": 14.0}, {"step": "CH2CCCCH* → CHCCCCH* + H*", "times": "3", "rev-vdW-DF2": [-0.5, 0.52, 8.6, 9.3, 9.8], "r²SCAN+rVV10": [-0.64, 0.45, 9.3, 9.9, 10.3], "optB88-vdW": [-0.39, 0.67, 7.0, 8.0, 8.7], "RPBE": [-0.34, 0.69, 6.8, 7.8, 8.5], "bonds_at_the_saddle": "C–H 1.46 Å", "log10_prefactor": 13.8}, {"step": "CHCCCCH* → CHCCC* + CH*", "times": "3", "rev-vdW-DF2": [-0.7, 0.53, 8.0, 9.0, 9.6], "r²SCAN+rVV10": [-0.81, 0.53, 8.1, 9.0, 9.7], "optB88-vdW": [-0.76, 0.51, 8.2, 9.1, 9.7], "RPBE": [-0.75, 0.52, 8.1, 9.0, 9.7], "bonds_at_the_saddle": "C–C 1.97 Å", "log10_prefactor": 13.6}, {"step": "CHCCC* → CHC* + C2*", "times": "3", "rev-vdW-DF2": [-0.93, 0.56, 7.3, 8.3, 9.0], "r²SCAN+rVV10": [-1.02, 0.61, 6.8, 7.9, 8.7], "optB88-vdW": [-0.99, 0.56, 7.4, 8.4, 9.1], "RPBE": [-0.98, 0.57, 7.2, 8.2, 9.0], "bonds_at_the_saddle": "C–C 1.91 Å", "log10_prefactor": 13.3}, {"step": "CHC* → C2* + H*", "times": "3", "rev-vdW-DF2": [-0.15, 1.0, 3.8, 5.5, 6.6], "r²SCAN+rVV10": [-0.21, 1.02, 3.6, 5.3, 6.5], "optB88-vdW": [-0.14, 1.05, 3.3, 5.1, 6.3], "RPBE": [-0.1, 1.05, 3.3, 5.0, 6.3], "bonds_at_the_saddle": "C–H 1.39 Å", "log10_prefactor": 14.3}, {"step": "CH* → C* + H*", "times": "3", "values": "as above"}, {"step": "2 C* → C2*", "times": "3/2", "values": "as above"}, {"step": "2 H* → H2*, with no saddle by assumption", "times": "21/2", "values": "as above"}, {"step": "H2* → H2(g)", "times": "21/2", "values": "as above"}, {"step": "Mo* → Mo(s)", "values": "as above"}]}, "by_thermodynamics": {"about": "Each reactant's most favourable overall reaction by itself or with the film, whatever its rate, among the calculated solids and this network's gases, by rev-vdW-DF2's free energy at 300 °C.", "Mo(acac)3": {"reaction": "32 Mo(s) + Mo(acac)3(g) → 15 Mo2C(s) + 3 MoO2(s) + 21/2 H2(g)", "electronic energy, and free energy at 200, 300 and 400 °C with each gas at 1 bar, in eV": {"rev-vdW-DF2": [-12.75, -20.01, -20.94, -21.92], "r²SCAN+rVV10": [-10.94, -18.2, -19.13, -20.11], "optB88-vdW": [-12.51, -19.76, -20.69, -21.67], "RPBE": [-6.41, -13.66, -14.59, -15.57]}, "agreement": "The functionals agree on the sign at 300 °C, where they differ by up to 6.35 eV, or 34% of its mean size."}, "O3": {"reaction": "3/2 Mo(s) + O3(g) → 3/2 MoO2(s)", "electronic energy, and free energy at 200, 300 and 400 °C with each gas at 1 bar, in eV": {"rev-vdW-DF2": [-10.72, -9.65, -9.43, -9.23], "r²SCAN+rVV10": [-11.53, -10.45, -10.24, -10.03], "optB88-vdW": [-11.21, -10.13, -9.92, -9.71], "RPBE": [-9.26, -8.18, -7.97, -7.76]}, "agreement": "The functionals agree on the sign at 300 °C, where they differ by up to 2.27 eV, or 24% of its mean size."}}, "decomposition_in_the_gas": {"method": "Single points in Gaussian bases in our DFT code, on PBE0-D3(BJ) structures, for the single steps that a search with the learned potential OrbMol-v2 found likeliest. Saddles have transition-state theory's rates, and bonds that break without one a ceiling, from rejoining at every collision. The rates are for 10 Pa of the vapour in 100 Pa of N2, and are forward ones alone, so less is lost where the products rejoin. Surfaces, chains and routes of several steps aren't counted, and can be far faster. Against 5 measured rates of silanes' and aluminium alkyls' eliminations at high pressure, the rates were off by a mean factor of 18.1 in ωB97M-V, 19.8 in PBE0-D3(BJ) and 86.0 in r²SCAN-D4. As free-energy barriers, in ωB97M-V, 8 differences between them of over 0.2 eV (0.68 on average) were 29% off, and 100% had the right sign. So ωB97M-V missed our pass mark (tenfold, with differences under 50% off and 85% right in sign). No transition metal's rate was checked, nor the slowing at low pressure. These rates aren't in the simulation.", "Mo(acac)3": {"fastest_at_400_°C": "Mo(acac)3 → Mo(acac)2(CH3) + CH3C(O)CHCO", "log10 of a ceiling on the calculated channels' forward rate per second at 200, 300 and 400 °C": {"ωB97M-V": [-15.9, -10.6, -6.9], "PBE0-D3(BJ)": [-15.1, -9.9, -6.3], "r²SCAN-D4": [-12.6, -7.8, -4.5], "ωB97M(2)": [-15.6, -10.4, -6.7]}}, "O3": {"fastest_at_400_°C": "O3 → O2 + O", "log10 of a ceiling on the calculated channels' forward rate per second at 200, 300 and 400 °C": {"ωB97M-V": [0.5, 1.8, 2.7], "PBE0-D3(BJ)": [0.5, 1.8, 2.7], "r²SCAN-D4": [-1.4, 0.2, 1.4], "ωB97M(2)": [0.3, 1.6, 2.5], "CCSD(T)": [-1.6, 0.1, 1.3]}}}}, "simulated_growth": {"about": "Simulated every 25 °C. Growth is the metal's atoms a nm² in the last cycle, and counts from 0.15. It's unlimited, as in chemical vapour deposition, if it's over 30 or if a dose of the precursor by itself still deposits over a quarter as much after 200 to 1,900 s of it, on the shared steps, which lack any traps or routes that this cycle's add. That deposit may then still be changing, by tenfold or more. What one reactant deposits otherwise is named at about that share, and etching is a net loss of the metal. Such rates assume an endless supply of gas. Self-limited growth needn't be saturated, since the cycle may clear the residues that stop a reactant by itself. A window is where growth is self-limited, the metal's share of the deposit is within 9 at.% of the film's, the precursor doesn't go on depositing with its residues, and no foreign solid is named. One is named only if it's favoured at the end of every dose (in unlimited growth, of the precursor's), among the elements and the incomplete set of compounds, nearly all binary, that were calculated. The face also has to hold over one atom a nm² of each of its foreign elements, even if only in whole ligands, so a solid may be favoured within a window too. Of several, the one that gains most for each of its atoms is named, though another may be more stable. All four functionals put every checked deposition from a halide, a carbonyl or RuO4 too far uphill, by about half of its enthalpy's mean size, so a lack of growth, or etching, may be false even where they agree.", "doubt": "With O2 or O3 alone, all 12 checked published processes of Co, Cu, Ni and W gave oxides, which can't grow in these cycles, so the growth of metallic Mo is probably false. As the precursor lands, a ligand already lets go of much of its hold on the metal, so its binding includes that, and its first barriers aren't those of the whole molecule. Whether a search finds such a form is partly chance, and can make similar precursors' binding differ by over 2 eV. The precursor's carbon has no sink in the model's main runs, so any that stays shuts the face, and limits the growth by assumption. A lack of deposition by the precursor alone, or a window's upper end, is therefore no sign that it's stable. In the other limit, if its carbon can also become graphite with no barrier, which may be too easy, the precursor alone first goes on depositing at 625 °C in rev-vdW-DF2. Only bare C atoms and chains become graphite, so any other fragments can jam the face, and delay that by over 100 K. Near or below the simulated amounts of O*, DFT's layers rebuild the face or react, so their saturation is unsure, and a real face may go on reacting.", "rev-vdW-DF2": {"outcomes": {"50 to 350 °C": "no growth of Mo, with solid MoO2 favoured", "375 to 400 °C": "self-limited growth, with solid MoO2 favoured", "425 to 650 °C": "self-limited growth"}, "°C": [100, 150, 200, 250, 300, 350], "Mo in a cycle": [0, 0, 0, 0, 0, 0, 1.4], "Mo from the precursor alone, with no sink for its carbon": [0, 0, 0, 0.0084, 0, 0, 0], "Mo from the precursor alone, if its residues can form solids, and its carbon graphite, with no barrier": [0, 0, 0, 0.017, 0, 0, 0], "earlier_cycles_that_did_grow_where_the_last_doesn't,_if_ten_or_more": {"325 °C": 20, "350 °C": 19}, "C left in broken ligands by its first dose": [4.2, 7.9, 8.8, 10, 10], "at_350_°C_where_the_cycles_give_no_growth": {"left_on_each_nm2": {"O*": 16, "MoO(acac)*": 2.0}}}, "r²SCAN+rVV10": {"outcomes": {"50 to 400 °C": "no growth of Mo, with solid MoO2 favoured", "425 to 450 °C": "self-limited growth, with solid MoO2 favoured", "475 to 650 °C": "self-limited growth"}, "°C": [100, 150, 200, 250, 300, 350], "Mo in a cycle": [0, 0, 0, 0, 0, 0, 0], "Mo from the precursor alone, with no sink for its carbon": [0, 0, 0, 0, 0, 0, 0], "Mo from the precursor alone, if its residues can form solids, and its carbon graphite, with no barrier": [0, 0, 0, 0, 0.026, 0, 0], "earlier_cycles_that_did_grow_where_the_last_doesn't,_if_ten_or_more": {"400 °C": 16}, "C left in broken ligands by its first dose": [0.059, 3.5, 7.6, 8.1, 9.6, 10], "at_400_°C_where_the_cycles_give_no_growth": {"left_on_each_nm2": {"O*": 15, "MoO(acac)*": 2.0}}}, "optB88-vdW": {"outcomes": {"50 to 350 °C": "no growth of Mo, with solid MoO2 favoured", "375 to 425 °C": "self-limited growth, with solid MoO2 favoured", "450 to 650 °C": "self-limited growth"}, "°C": [100, 150, 200, 250, 300, 350], "Mo in a cycle": [0, 0, 0, 0, 0, 0, 1.2], "Mo from the precursor alone, with no sink for its carbon": [0, 0, 0, 0.0089, 0, 0, 0], "Mo from the precursor alone, if its residues can form solids, and its carbon graphite, with no barrier": [0, 0, 0, 0.023, 0, 0, 0], "C left in broken ligands by its first dose": [4.0, 7.2, 7.9, 9.2, 10, 10], "at_350_°C_where_the_cycles_give_no_growth": {"left_on_each_nm2": {"O*": 16, "MoO(acac)*": 2.0}}}, "RPBE": {"outcomes": {"50 to 300 °C": "no growth of Mo, with solid Mo4O11 favoured", "325 °C": "self-limited growth, with solid MoO2 favoured", "350 °C": "self-limited growth, with solid Mo4O11 favoured", "375 to 650 °C": "self-limited growth"}, "°C": [100, 150, 200, 250, 300, 350], "Mo in a cycle": [0, 0, 0, 0, 0, 0.8], "Mo from the precursor alone, with no sink for its carbon": [0, 0, 0, 0, 0, 0, 0], "Mo from the precursor alone, if its residues can form solids, and its carbon graphite, with no barrier": [0, 0, 0, 0, 0, 0, 0], "earlier_cycles_that_did_grow_where_the_last_doesn't,_if_ten_or_more": {"300 °C": 11}, "C left in broken ligands by its first dose": [5.3, 5.5], "at_300_°C_where_the_cycles_give_no_growth": {"left_on_each_nm2": {"O*": 14, "MoO(acac)*": 2.0}}}, "rev-vdW-DF2, if every adsorbate crowds every other": {"50 to 75 °C": "no growth of Mo, with solid MoO2 favoured", "100 to 225 °C": "no growth of Mo, with solid C favoured", "250 to 650 °C": "no growth of Mo, with solid MoO2 favoured"}}, "one_simulated_cycle": {"about": "Only the largest amounts are given.", "doses": [{"dose": "Mo(acac)3", "gases_given_off_less_taken_up": {"H2(g)": 14, "CO(g)": 7.7, "Mo(acac)3(g)": -1.4, "CO2(g)": 0.87}, "left_after_its_purge": {"O*": 14, "C2*": 5.2, "C*": 1.6}}, {"dose": "O3", "gases_given_off_less_taken_up": {"O2(g)": 22000000, "O3(g)": -15000000, "CO2(g)": 12}, "left_after_its_purge": {"O*": 15}}]}, "simulated_window_up_to_400_°C": {"rev-vdW-DF2": "none", "r²SCAN+rVV10": "none", "optB88-vdW": "none", "rev-vdW-DF2, if every adsorbate crowds every other": "none", "self-limited growth, without the window's other conditions": {"rev-vdW-DF2": "375 to 400 °C", "r²SCAN+rVV10": "none", "optB88-vdW": "375 to 400 °C"}}}